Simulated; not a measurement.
{"formula": "Eu2SiS4", "space_group": "P2_1/m", "property": "barrier to an ion's migration", "of": {"ion": "Eu", "charge": 2, "mechanism": "vacancy", "path": "the easiest"}, "method": {"name": "r²SCAN in a supercell, on paths from nudged elastic bands in the learned potential PET-OMat", "program": "The DFT code, with UPET 0.3.1 and ASE 3.30 for the paths", "known_error": "For doubly charged ions in magnets we have compared only two barriers with measurements, and r²SCAN+U was within the measured range for Co in CoO, and 0.4 eV above it for Ni in NiO, where half of that came from a saddle that ended in a higher electronic state."}, "notes": ["The barrier is the least energy, above the lowest form of one isolated vacancy, at which the hops that were found join into an endless path. The energy to make the vacancy, its binding to other defects, and zero-point motion are left out.", "The potential's own figures come from structures that the learned potential PET-OMat relaxed and DFT didn't. The potential was trained on PBE, and has no notion of charge.", "For such a defect a potential can be much farther from DFT than for a simple ion in a salt. PET-OMat takes no spins as input, and learned mostly from parallel ones.", "An element's sites are numbered in the order in which the structure lists them.", "The search follows a limited number of forms and hops, and can miss a lower path.", "Fixed settings of the search for hops, unless a run says otherwise: BFGS relaxes the defect's forms to 0.015 eV/Å or for 150 steps, whichever comes first. Each hop is first relaxed halfway along, in up to 5 of the roomiest ways past the atoms in between. Only hops that may bear on a barrier, and a few more, get a band, by one of those ways. Another way gets one only if its middle lies below that band's top, so a lower way can be missed. A band starts with 5 to 9 images between its ends, and has springs of 1 eV/Å² and the improved tangent. FIRE moves it to 0.3 eV/Å or for 25 steps, and then, with its top image climbing and looser limits for the others, to 0.04 eV/Å or for 80 steps. A band that passes a resting place is split there. A top image that hasn't settled is then moved on its own, by BFGS. A hop is given up if its ends relax to other places, if over 0.12 eV/Å is left on its top image, or if an atom jumps over 2.2 Å between images. In a larger cell BFGS relaxes each form and saddle to 0.01 eV/Å or for 110 steps, with a saddle kept from moving along its unstable mode, or along its band if none is found. It counts as lost there if its fastest atom's distance to one of its 4 nearest neighbours changes by over 0.3 Å. Any band still running 120 minutes into the search is stopped, and so is any relaxation at 180 minutes.", "Fixed settings of the denser bands in PET-OMat: up to 12 hops that still have no saddle, and may decide the easiest path or the barrier that was asked for, get such bands from two starts, and keep the lower. Those have 7 to 35 images between their ends, whatever number the run has set, and springs of 5 eV/Å². FIRE moves them whole for up to 250 steps, and only then do their top images climb, by BFGS. They are given up 220 minutes into the search, and in this potential the search's other two limits on time are 180 minutes longer than usual.", "Fixed settings of DFT's correction of a hop: it takes up to 10 quasi-Newton steps, which start from the potential's force constants and move no atom over 0.2 Å. They end once the next is predicted to change the energy by under 0.02 eV, or 0.06 after the last that is allowed, and that change is added. A saddle whose first forces reach 0.15 eV/Å (rms) is also tested by a step off it, if any step is left.", "The remaining notes are on the crystal's structure and ground state.", "r²SCAN can make the volume of a compound of divalent Eu 5% too small.", "r²SCAN puts europium's filled 4f states too high, so the real gap may be much wider than r²SCAN's.", "r²SCAN can choose the wrong magnetic order, or give one to a crystal that really has none."], "caution": "Some of these results are doubtful; see the notes after them.", "structure": {"cell": {"a": 6.547, "b": 6.584, "c": 8.09, "beta": 108.09}, "sites": [["Eu", "2e", 0.2175, 0.25, 0.0503], ["Eu", "2e", 0.2713, 0.25, 0.5693], ["Si", "2e", 0.7762, 0.25, 0.2012], ["S", "2e", 0.5821, 0.25, 0.3685], ["S", "2e", 0.6067, 0.25, 0.9317], ["S", "4f", 0.009, -0.0003, 0.7391]], "relaxed_in": "r²SCAN", "starting_structure": "a measured one from the Crystallography Open Database"}, "values": {"barrier_eV": 1.13, "path_crosses_the_crystal": "along b", "hops_calculated_in_DFT": [{"between": "Eu2 and Eu2", "length_Å": 4.81, "saddle_above_the_lowest_form_eV": 1.13}], "neighbours_of_the_moving_ion": {"at_the_limiting_saddle": "4 S at 2.75 to 3.16 Å, 2 more S at 3.52 to 3.86 Å and 3 Si at 3.92 to 4.56 Å", "nearest_other_atom_there": "Eu at 3.93 Å", "nearest_S_there_had_they_not_moved": "2.10 to 3.44 Å", "nearest_S_when_it_is_on_its_lattice_site": "8 at 2.97 to 3.42 Å"}, "by_the_learned_potential_alone": {"barrier_without_size_correction_eV": 1.05, "energies_along_the_limiting_hop_without_size_correction_eV": [0.01, 0.12, 0.34, 0.69, 1.05, 0.86, 0.61, 0.44, 0.28, 0.11, 0.0], "limiting_hop_bows_by_Å": 0.4}}, "ground_state": {"method": "r²SCAN", "program": "dft", "energy_above_hull_meV_per_atom": 0, "magnetic_order": "ferromagnetic"}, "notes_on_the_results": {"notes": ["The supercell has 56 atoms and repeats every 10.9 Å, with the crystal's lattice held. The vacancy is made by removing Eu²⁺, against a uniform background charge, so no polaron goes with it. The crystal's gap is too narrow to tell whether the vacancy keeps that charge, or passes some of it to the bands.", "In PET-OMat the perfect supercell is slightly unstable: relaxed from small random shifts, its atoms end up to 0.21 Å from their sites, and its energy falls by 1.4 meV per atom, or 0.08 eV in all. The hops are those of the distorted supercell, with one of each kind standing for the rest.", "As the potential relaxes it in this supercell, without DFT, the vacancy is lowest at Eu2. It is 0.32 eV higher at Eu1.", "The barrier isn't corrected for the strain between the defect and its periodic copies, which is often worth 0.1 eV. The potential's correction, from a cell of 280 atoms (18.6 Å), wasn't applied, since not every form and saddle could be followed into that cell. By a sum over point charges, the charge's interaction with its copies makes the barrier too high by about 0.8 eV divided by the static permittivity, which wasn't calculated.", "The supercell's net moment is 105.0 μB with the vacancy at rest, and 105.0 at the saddle, where the moving Eu has 6.9. Each was started from one pattern of spins, and other states of the spins or orbitals, which weren't searched, could shift the barrier.", "On the potential's vacancy and saddle, r²SCAN found forces of 0.18 eV/Å (rms). Relaxing them in r²SCAN moved atoms by up to 0.05 Å. That took 1 step for the vacancy and 1 step for the saddle.", "Of 10 candidate hops, the potential has a finished band for 6. With no correction for the cell's size, it has the limiting hop's top at 1.05 eV. The lowest hops that this calculation left to the potential are one from Eu2 to Eu1, of 4.10 Å in the ac plane, with its top at 1.26 eV; one from Eu2 to Eu1, of 4.01 Å in the ac plane, at 1.43 eV; one from Eu2 to Eu2, of 4.72 Å, at 1.48 eV. Those with no finished band include one from Eu2 to Eu1, of 6.21 Å along [201], whose roughly relaxed middle lies at 2.22 eV.", "By the potential alone, on structures that it relaxed and with its size corrections, joining hops into one network in the ab plane takes 0.32 eV more than its own easiest path. That path's saddle has no such correction, and can be 0.2 eV off, or more if it was lost in the larger cell by sliding towards a lower way.", "Joining hops into one network in all three directions takes 1.69 eV, by a calculation that rests partly on structures which only the potential relaxed.", "In the supercell the potential has 1.05 eV for the saddle that limits its own easiest path, and on the same structures, with no atom moved, a second potential, MACE-MPA-0, has 1.01 eV."]}, "run_times": {"this_property": ["The learned potential PET-OMat, relaxations and nudged elastic bands for a vacancy's hops, then single points of the smaller cell in MACE-MPA-0 (55 atoms, at least 6 paths, minima and saddles relaxed again with 279 atoms): 5.0 min on 16 vCPUs (AMD EPYC).", "The learned potential PET-OMat, finite-difference Hessian to precondition DFT's steps, 2 runs (55 atoms): 26 to 42 s each on 4 vCPUs.", "r²SCAN single point, 5 runs (55 atoms, 4 k-points, spin-polarised, charged cell): 24 to 31 s each on 16 vCPUs (AMD EPYC), summing to 2.2 min.", "Together these used 2.0 vCPU-hours."]}}